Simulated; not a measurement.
{"step": "NH3* → NH2* + H*", "covered_by": "CH*, 10 in the cell, or 9.8 a nm²", "face": "Ru(0001)", "about": "Part of a network of reactions for the thermal atomic layer deposition of Ru on itself. The slab was cut from the crystal at rev-vdW-DF2's lattice (a = 2.711, c = 4.276 Å), and is 6.4 Å thick, with its lowest 50% of atoms held. In rev-vdW-DF2's tests of this slab with Cl, CO and an adatom, a finer k-mesh than the energies' moved an energy of adsorption by up to 0.01 eV (0.5%), a wider cell (where the site was the same) by 0.01 eV (0.6%), and more held layers by 0.07 eV (3.3%), where the percentages are of those energies' mean size.", "method": "Plane-wave PAW DFT in our DFT code. rev-vdW-DF2 made the structures and vibrations, from starts that learned potentials proposed, and r²SCAN+rVV10, optB88-vdW and RPBE are single points on those structures. optB88-vdW is close kin to rev-vdW-DF2, so their agreement shows little. RPBE has no dispersion, so it binds large fragments too weakly, to the slab and to each other. A star marks what is adsorbed. Energies are electronic, with no zero-point energy unless they say so. PET-MAD ran with D3 dispersion. The slab is Ru64, with its lowest 32 atoms held, in a cell of 1.02 nm² by 22.5 Å, with a dipole correction. Its k-mesh is 2×2 shifted for structures and 3×3 shifted for energies, which are extrapolated from a Gaussian smearing of 0.2 eV. Each energy had a search for lower electronic states. rev-vdW-DF2's also tested for a magnet, and the other methods have spin only where it found one. In a bond or a structure the slab's atoms are marked (s) and the layer's (l), and z is from the slab's highest atom under the layer alone. Atoms count as bonded within 1.22 times the sum of their covalent radii plus 0.1 Å, and hollows of different stacking aren't told apart. Wavenumbers are with the slab held still, so by the reduced mass the stretch of a bond to one of its atoms is too low, by up to about half where that atom is much the lighter. The layer is held still too, so the stretch of a heavy atom's bond to one of its light atoms can be several times too low. The layer's copies are spectators, and whatever the equation names is added to them. Every structure has that same count, which stay whole on the slab but are arranged anew, and its energy is taken against the layer alone, as its own search arranged it, which needn't be the lowest way. What is added can squeeze the spectators into the rest of a small cell, which can cost more than on a wide face at this coverage. Only a metal atom that is added, bare or in a complex, may bond to spectators, and not if one of its ligands is their like. Any other bond to one counts as another species, and so as another step. Whether such a layer would form, or last at a process's temperature, isn't tested here. Each reactant and product is at its lowest found, in a cell of its own with the whole layer.", "the_layer_alone_in_rev-vdW-DF2": {"copies_by_their_bonds": {"C to 3 Ru": 10}}, "search": "The learned potential PET-MAD began 18 scans and 40 guesses with the bonds half made, tried tops in 112 further arrangements of the spectators, and refined the lowest. DFT tried 3 of its lowest paths, and a lower one may exist. Moves between sites, of the spectators too, are taken to be faster than the step.", "known_errors": ["Against 15 barriers of small molecules on Ru, Rh, Ir and NiAl, derived from measurements (three are those of functionals that match molecular beams, one of them RPBE), the mean absolute error was 0.41 eV (46% of the mean size) in rev-vdW-DF2, 0.50 (55%) in r²SCAN+rVV10, 0.35 (39%) in optB88-vdW and 0.16 (18%) in RPBE. On average rev-vdW-DF2 put the 7 from the gas 0.56 eV (77%) too low, the 5 splittings on the surface 0.29 eV (31%) too low and the 3 recombinations 0.28 eV (22%) too high. In rev-vdW-DF2, 29 differences between them of over 0.2 eV (0.87 on average) were 58% off, and 86% had the right sign. So rev-vdW-DF2 missed our pass mark (0.2 eV and 25%, with differences under 50% off and 85% right in sign). RPBE met it. Trends between faces are barely tested. No measured case had a halogen, a precursor or a large ligand, or was on Mo or a silicide.", "That check is of clean faces. Among spectators only two values were checked, water's binding among O on Ru and CO's barrier to burning among O on Rh (with 0.44 of a layer, against the measured 0.5), and the mean absolute error was 0.18 eV (20% of the mean size) in rev-vdW-DF2, 0.33 (37%) in r²SCAN+rVV10, 0.18 (21%) in optB88-vdW and 0.27 (30%) in RPBE. These are too few for a pass.", "A lower arrangement may exist. A fragment that is no step's reactant has seldom had such a start.", "Of 161 random states and tops on covered faces, a search twice as long from another seed found one lower by over 0.1 eV for 29 (18%), by 1.12 eV at most, and only a higher one for 25. It found one for 1 of the 2 that had none.", "In 14 random cases with no spin in the narrower cells, VASP's r²SCAN+rVV10 gave the saddles' heights over their two ends within 0.008 eV of this program's on average (1.0% of their mean size), and 0.04 eV at worst."], "outcome": "The top is a saddle that was converged on DFT's forces, with a negative curvature along its mode. DFT relaxations from its two sides gave the structures before and after it. Those could stop at 0.05 eV/Å, so either may be a shelf and no true minimum.", "top_above_the_reactants_eV": {"covered": {"rev-vdW-DF2": 1.25, "r²SCAN+rVV10": 1.28, "optB88-vdW": 1.32, "RPBE": 1.35, "range": "0.10 eV, 8% of their mean size (0.07 eV without RPBE)"}, "clean": {"rev-vdW-DF2": 1.21, "r²SCAN+rVV10": 1.24, "optB88-vdW": 1.27, "RPBE": 1.36}}, "top_above_the_free_molecule_eV": {"covered": {"rev-vdW-DF2": 0.19, "r²SCAN+rVV10": 0.1, "optB88-vdW": 0.28, "RPBE": 0.96, "range": "0.86 eV, 225% of their mean size (0.18 eV without RPBE)", "signs": "agree"}, "clean": {"rev-vdW-DF2": 0.03, "r²SCAN+rVV10": -0.06, "optB88-vdW": 0.1, "RPBE": 0.72}}, "top_above_the_products_eV": {"covered": {"rev-vdW-DF2": 1.35, "r²SCAN+rVV10": 1.41, "optB88-vdW": 1.37, "RPBE": 1.33, "range": "0.08 eV, 6% of their mean size (0.06 eV without RPBE)"}, "clean": {"rev-vdW-DF2": 1.39, "r²SCAN+rVV10": 1.48, "optB88-vdW": 1.39, "RPBE": 1.38}}, "reaction_energy_eV": {"covered": {"rev-vdW-DF2": -0.1, "r²SCAN+rVV10": -0.12, "optB88-vdW": -0.04, "RPBE": 0.01, "range": "0.13 eV, of values near zero (0.08 eV without RPBE)", "signs": "too near zero to tell"}, "clean": {"rev-vdW-DF2": -0.18, "r²SCAN+rVV10": -0.24, "optB88-vdW": -0.12, "RPBE": -0.01}}, "rise_of_the_top_from_the_clean_face_eV": {"rev-vdW-DF2": 0.16, "r²SCAN+rVV10": 0.17, "optB88-vdW": 0.18, "RPBE": 0.24, "range": "0.08 eV, 43% of their mean size (0.02 eV without RPBE)", "signs": "agree"}, "rates": {"about": "By transition-state theory, at kT/h over the highest in free energy of the top and the two sides, with no tunnelling, diffusion or count of equivalent paths. Where two fragments meet, a constant is per site, and is to be multiplied by both coverages. The adsorbate's atoms vibrate harmonically on a rigid slab, with imaginary modes and those under 50 cm⁻¹ raised to that, which understates the entropy of what is loosely bound. They leave out the layer's own vibrations and the entropy of its arrangements.", "°C": [200, 300, 400], "forward": {"rev-vdW-DF2_zero_point_change_to_the_top_eV": -0.2, "rev-vdW-DF2_prefactor_over_the_top_at_300_°C_per_s": "1.9e+12", "log10_rate_constant_per_s": {"rev-vdW-DF2": [1.1, 3.1, 4.5], "r²SCAN+rVV10": [0.7, 2.8, 4.2], "optB88-vdW": [0.3, 2.4, 3.9], "RPBE": [0.1, 2.2, 3.8], "range": [1.0, 0.9, 0.7], "range_without_RPBE": [0.8, 0.7, 0.6]}}, "backward": {"rev-vdW-DF2_zero_point_change_to_the_top_eV": -0.05, "rev-vdW-DF2_prefactor_over_the_top_at_300_°C_per_s": "1.8e+13", "log10_rate_constant_per_s": {"rev-vdW-DF2": [-0.7, 1.8, 3.6], "r²SCAN+rVV10": [-1.3, 1.3, 3.1], "optB88-vdW": [-0.9, 1.7, 3.4], "RPBE": [-0.5, 1.9, 3.7], "range": [0.8, 0.6, 0.6], "range_without_RPBE": [0.6, 0.5, 0.5]}}, "from_the_gas": {"about": "Of an ideal gas that is trapped at every collision, and then either leaves or takes this step, on 15 sites a nm². It assumes a free way to where the path begins, which may be a ready hole in the layer, so the real chance may be orders of magnitude lower.", "collisions_per_site_and_s_at_10_Pa": [20000.0, 18000.0, 16000.0], "log10_chance_per_collision_if_the_way_in_is_free": {"rev-vdW-DF2": [-4.3, -4.1, -3.9], "r²SCAN+rVV10": [-3.4, -3.3, -3.2], "optB88-vdW": [-5.3, -4.9, -4.6], "RPBE": [-12.5, -10.9, -9.7], "range": [9.1, 7.6, 6.5], "range_without_RPBE": [1.9, 1.6, 1.4]}}}, "in_rev-vdW-DF2": {"apart": {"NH3*": "N to 1 Ru", "H*": "H to 3 Ru", "NH2*": "N to 2 Ru"}, "along_the_path": {"before": {"eV_against_the_top_on_the_structures_mesh": -0.85, "parting_N1–H4_Å": 1.03, "bonded": "N to 1 Ru"}, "top": {"eV_against_the_top_on_the_structures_mesh": 0.0, "parting_N1–H4_Å": 1.4, "bonded": "N to 2 Ru; H to 1 Ru"}, "after": {"eV_against_the_top_on_the_structures_mesh": -1.01, "parting_N1–H4_Å": 2.29, "bonded": "N to 2 Ru; H to 3 Ru"}}, "at_the_top": {"bonds_to_the_slab_Å": {"N1–Ru(s)": [2.18, 2.29], "H4–Ru(s)": [1.81]}, "own_bonds_Å": {"N1–H2": 1.03, "N1–H3": 1.03}, "bader_charge_e": -0.12, "bader_charges_e": {"N1": -1.0, "H2": 0.38, "H3": 0.38, "H4": 0.12}, "work_function_eV": {"the_layer_alone": 4.29, "with_it": 3.86}, "wavenumbers_cm-1": "1294i 170 218 401 477 584 785 956 1391 1513 3273 3374", "to_the_nearest_spectators_Å": ["H4–C(l) 2.87", "H2–C(l) 2.94", "N1–C(l) 2.98"], "structure_Å": "N1 0.00 0.00 1.66; H2 -0.62 -0.58 2.24; H3 0.51 0.66 2.27; H4 1.20 -0.57 1.23; Ru(s) 0.35 -1.24 -0.23; Ru(s) -0.92 1.01 -0.04; C(l) 2.96 -2.84 1.22; C(l) -2.21 -2.83 1.21; C(l) -2.28 1.86 1.18"}}, "doubts": ["The barrier to getting through the layer from the gas has no estimate here, and may be what limits this step."], "run_times": ["a search for a fragment's layers with the learned potential PET-MAD (104 atoms): 704 s on 16 vCPUs (AMD EPYC).", "anneals by molecular dynamics, and relaxations with a learned potential, and not DFT (84 atoms): 109 s on one shared H100.", "relaxations with a learned potential, and not DFT (84 atoms): 1 s on one shared H100.", "rev-vdW-DF2 relaxation of a slab in our DFT code, 5 runs (84 atoms): 39 to 148 s each on 16 vCPUs (AMD EPYC, Intel Xeon).", "rev-vdW-DF2 single point on a slab in our DFT code, with a search for lower electronic states, 3 runs (84 to 88 atoms): 26 to 407 s each on 16 vCPUs (AMD EPYC, Intel Xeon).", "a search for a fragment's poses with the learned potential PET-MAD (68 atoms): 71 s on 16 vCPUs (AMD EPYC).", "a search for a step's saddles with the learned potential PET-MAD, 2 runs (68 to 88 atoms): 505 to 1,401 s each on 16 vCPUs (AMD EPYC).", "a search for a fragment's poses among spectators with the learned potential PET-MAD (88 atoms): 292 s on 16 vCPUs (Intel Xeon).", "rev-vdW-DF2 search for a saddle and its ends in our DFT code, with the learned potential PET-MAD choosing the steps (88 atoms): 619 s on 16 vCPUs (AMD EPYC).", "r²SCAN+rVV10 single point on a slab in our DFT code, with a search for lower electronic states, 2 runs (84 to 88 atoms): 123 to 277 s each on 16 vCPUs (AMD EPYC, Intel Xeon).", "optB88-vdW single point on a slab in our DFT code, with a search for lower electronic states, 2 runs (84 to 88 atoms): 40 to 76 s each on 16 vCPUs (AMD EPYC, Intel Xeon).", "RPBE single point on a slab in our DFT code, with a search for lower electronic states, 2 runs (84 to 88 atoms): 27 to 37 s each on 16 vCPUs (AMD EPYC).", "rev-vdW-DF2 force constants of an adsorbate by finite differences in our DFT code (88 atoms): 1,094 s on 16 vCPUs (Intel Xeon)."]}